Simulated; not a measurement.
{"formula": "Ga2TiF8", "space_group": "C2/m", "property": "relaxed structure and formation energy", "method": {"name": "r²SCAN+U (U = 1.4 eV on Ti)", "program": "dft", "known_error": "On oxides and halides with a U in our tests, it missed measured formation enthalpies by 0.03 eV per atom and volumes by 1% on average. Its competing phases and elements may have used any of our builds. Put on one zero, their energies agreed within 0.13 meV per atom in nine of ten, but about one magnetic run in fifty ended in another state."}, "notes": ["A learned potential took the relaxation's first steps, and DFT finished it. No distortion of lower symmetry was looked for, except any that an order of spins or orbitals brings, so the crystal may be unstable against one.", "The hull is built from a list of measured and predicted phases of these elements, in the same method. Most of those were relaxed by a learned potential and then loosely by DFT, which in a few left the potential's cell as it was.", "The energies of the metals with a U, and of O₂, F₂ and Cl₂, each have a shift that is fitted to measured formation enthalpies.", "In our tests on fluorides of Cr and Co, the method favoured the metal's higher valence by about 0.2 eV per metal atom, which bears on the energy above the hull.", "A label such as F1 counts that element's sites, in the structure's order.", "The formation energy is relative to α-Ga, Ti's fitted energy and F₂'s fitted energy.", "Our list of phases has no other structure of this formula, so none was compared.", "In our tests on five chlorides and bromides, the gap in r²SCAN with a U was up to 1.5 eV too narrow. We have tested no fluoride, whose gap may be several eV too narrow."], "caution": "Some of these results are doubtful; see the notes after them.", "structure": {"cell": {"a": 8.358, "b": 6.844, "c": 5.111, "beta": 92.55}, "sites": [["Ga", "4i", 0.4448, 0, 0.7793], ["Ti", "2a", 0, 0, 0], ["F", "4i", 0.2053, 0, 0.8646], ["F", "4i", 0.3609, 0, 0.4353], ["F", "8j", 0.0649, 0.1973, 0.2379]], "relaxed_in": "r²SCAN+U (U = 1.4 eV on Ti)", "before_relaxation": {"source": "a calculated one from the Alexandria database", "space_group": "C2/m", "cell": {"a": 8.476, "b": 6.955, "c": 5.18, "beta": 93.14}, "sites": [["Ga", "4i", 0.4439, 0, 0.7786], ["Ti", "2a", 0, 0, 0], ["F", "4i", 0.2043, 0, 0.8673], ["F", "4i", 0.3601, 0, 0.4337], ["F", "8j", 0.0648, 0.1967, 0.2367]]}}, "values": {"formation_energy_eV_per_atom": -3.017, "energy_above_hull_meV_per_atom": 91, "band_gap_eV": 2.35, "gap_is_direct": true, "least_direct_gap_eV": 2.35, "density_g_per_cm3": 3.86, "volume_Å3_per_atom": 13.28, "magnetic_order": "none", "dimensions_of_bonding": 3, "is_polar": false, "nearest_neighbours_Å": {"Ga–F": 1.86, "Ti–F": 1.88}, "neighbours": {"Ga": "5 F (1 at 1.86, 1 at 2.00 and 3 at 2.07 Å) and 1 Ga at 2.40 Å", "Ti": "6 F at 1.88 Å [TiF₆ octahedron]", "F1": "1 Ti at 1.88 Å and 1 Ga at 2.07 Å (Ti–F–Ga 171°)", "F2": "2 Ga at 1.86 and 2.00 Å (104° apart)", "F3": "1 Ti at 1.88 Å and 1 Ga at 2.07 Å (Ti–F–Ga 133°)"}, "shortest_distances_of_other_pairs_Å": {"Ga–Ti": 3.63}, "lowest_mixture_of_other_formulas": [{"formula": "GaF3", "space_group": "R-3c", "share_of_atoms": 0.606, "formation_energy_eV_per_atom": -2.918, "structure_is_from": "the Materials Project"}, {"formula": "TiF3", "space_group": "C2/c", "share_of_atoms": 0.364, "formation_energy_eV_per_atom": -3.682, "structure_is_from": "the Materials Project"}, {"formula": "Ga", "share_of_atoms": 0.03}], "energy_above_that_mixture_meV_per_atom": 91}, "notes_on_the_results": {"notes": ["In a separate calculation of its elastic constants at 0 K, a strain lowered the structure's energy, so it came out mechanically unstable. These values are for it undistorted.", "Through its 5 F, Ga shares an edge with 1 Ga, and corners with 3 Ti. Through its 6 F, Ti shares corners with 6 Ga.", "No moments survive from a start with parallel spins.", "Occupations of the d shells' natural orbitals, out of 1 for each spin, with U = 1.4 eV on Ti: Ti, 0.25 × 2, 0.16, 0.15 × 2 in both spins.", "The band gap is direct, at the zone-boundary point k = (0.5, 0.5, −0.5). Here k is in the reciprocal axes of the conventional cell."]}, "run_times": {"relaxation_and_ground_state": ["The learned potential PET-MAD, first guess at the structure, which DFT may not use (11 atoms): 15 s on 4 vCPUs (AMD EPYC).", "r²SCAN+U single point, 2 runs (11 atoms): 13 s (72 k-points, spin-polarised) and 19 s (288 k-points) on 4 vCPUs (AMD EPYC).", "r²SCAN+U relaxation (11 atoms, 72 k-points, 6 steps): 17 s on 4 vCPUs (AMD EPYC).", "r²SCAN+U single point with band energies, 2 runs (11 atoms, 288 k-points): 9 s (bands at 129 k-points) and 9 s (bands at 45 k-points) on 16 vCPUs (AMD EPYC).", "Together these used 9.1 vCPU-minutes."]}}